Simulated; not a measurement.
{"formula": "Ni5(TeO3)4Cl2", "space_group": "C2/c", "property": "electric field gradients and quadrupole couplings", "method": {"name": "r²SCAN+U+rVV10 (U = 2.4 eV on Ni)", "program": "our DFT code", "known_error": "In our tests on 74 crystals, none a known magnet or with a U, 83 quadrupole couplings lay typically 10% from the measured ones, but small ones can be far off, and in four salts with nearly degenerate d orbitals Fe's Mössbauer splittings were mostly 1.6 to 3 times too large."}, "notes": ["The gradients are for atoms at rest. Vzz is the tensor's principal value of largest size. A coupling is the size of eQVzz/h, for the isotope's tabulated quadrupole moment Q (Stone, IAEA, INDC(NDS)-0833, 2021). A site's number counts its element's sites in the structure's order.", "Spin–orbit coupling is left out, which can move the gradients at and beside Te. In our tests it moved some heavy elements' by next to nothing, and Bi's in Bi₂Se₃ by over half.", "The gradients are those of the magnetic state, whose order, uneven filling of the orbitals or slight distortion can give a site a gradient or an asymmetry that the structure's symmetry forbids. Where it makes a site's atoms differ, the largest is given. An NQR line leaves out the hyperfine field of that order, which would split it.", "The remaining notes are on the crystal's structure and ground state.", "In our tests on oxides of divalent Mn or Ni, the gap in r²SCAN with a U was mostly too narrow, by up to 1.8 eV.", "r²SCAN+U+rVV10 can choose the wrong magnetic order, or give one to a crystal that really has none."], "caution": "Some of these results are doubtful; see the notes after them.", "structure": {"cell": {"a": 19.303, "b": 5.229, "c": 16.206, "beta": 124.87}, "sites": [["Ni", "4e", 0, 0.2402, 0.25], ["Ni", "8f", 0.0087, 0.2196, 0.6211], ["Ni", "8f", 0.0909, 0.2139, 0.4723], ["Te", "8f", 0.1279, 0.3202, 0.1384], ["Te", "8f", 0.1501, 0.2908, 0.8793], ["Cl", "8f", 0.2394, 0.3047, 0.5949], ["O", "8f", 0.0414, 0.1661, 0.144], ["O", "8f", 0.0655, 0.4908, 0.3688], ["O", "8f", 0.0713, 0.3786, 0.5689], ["O", "8f", 0.0776, 0.0132, 0.8544], ["O", "8f", 0.0977, 0.1481, 0.0196], ["O", "8f", 0.117, 0.3382, 0.749]], "relaxed_in": "r²SCAN+U+rVV10 (U = 2.4 eV on Ni)", "starting_structure": "a measured one from the Crystallography Open Database"}, "values": {"sites": {"Ni1": {"Vzz_1e21_V_per_m2": 9.19, "asymmetry": 0.03, "isotope": "61Ni", "quadrupole_coupling_size_MHz": 36.0, "highest_NQR_line_MHz": 18.0}, "Ni2": {"Vzz_1e21_V_per_m2": -2.93, "asymmetry": 0.99, "isotope": "61Ni", "quadrupole_coupling_size_MHz": 11.5, "highest_NQR_line_MHz": 6.62}, "Ni3": {"Vzz_1e21_V_per_m2": 3.81, "asymmetry": 0.35, "isotope": "61Ni", "quadrupole_coupling_size_MHz": 14.9, "highest_NQR_line_MHz": 7.62}, "Te1": {"Vzz_1e21_V_per_m2": -48.8, "asymmetry": 0.22}, "Te2": {"Vzz_1e21_V_per_m2": -49.6, "asymmetry": 0.18}, "Cl": {"Vzz_1e21_V_per_m2": -6.38, "asymmetry": 0.84, "Vzz_axis": "at 88° to its shortest bond (to Ni)", "isotope": "35Cl", "quadrupole_coupling_size_MHz": 12.6, "highest_NQR_line_MHz": 7.0}, "O1": {"Vzz_1e21_V_per_m2": 9.99, "asymmetry": 0.19, "isotope": "17O", "quadrupole_coupling_size_MHz": 6.18, "highest_NQR_line_MHz": 1.84}, "O2": {"Vzz_1e21_V_per_m2": 8.2, "asymmetry": 0.26, "isotope": "17O", "quadrupole_coupling_size_MHz": 5.07, "highest_NQR_line_MHz": 1.5}, "O3": {"Vzz_1e21_V_per_m2": -11.9, "asymmetry": 0.98, "isotope": "17O", "quadrupole_coupling_size_MHz": 7.37, "highest_NQR_line_MHz": 1.96}, "O4": {"Vzz_1e21_V_per_m2": 10.3, "asymmetry": 0.16, "isotope": "17O", "quadrupole_coupling_size_MHz": 6.4, "highest_NQR_line_MHz": 1.91}, "O5": {"Vzz_1e21_V_per_m2": 10.3, "asymmetry": 0.27, "isotope": "17O", "quadrupole_coupling_size_MHz": 6.4, "highest_NQR_line_MHz": 1.89}, "O6": {"Vzz_1e21_V_per_m2": 11.0, "asymmetry": 0.36, "isotope": "17O", "quadrupole_coupling_size_MHz": 6.78, "highest_NQR_line_MHz": 1.99}}}, "ground_state": {"method": "r²SCAN+U+rVV10", "program": "our DFT code", "energy_above_hull_meV_per_atom": 11, "magnetic_order": "antiferromagnetic"}, "notes_on_the_results": {"notes": ["By Löwdin's projections, Cl's p orbital along the axis of Vzz holds 1.93 electrons, and the two across it 1.85 each on average. These counts move charge from anions to cations, so they compare only between sites with like neighbours, and to about 0.03 electron. In our tests an imbalance of under 0.2 electron followed the gradient poorly.", "The gradient at Ni1, Ni2 and Ni3 is less sure than the known error says. In our repeats of gradients over 0.3 × 10²¹ V/m² that passed our other checks, our DFT code's and VASP's sizes differed by over a quarter at 17 of 48 sites of Ni and 12 of 44 of Ir, against 4% of all others.", "Where the asymmetry is near 1, Vzz's sign and axis say little."]}, "run_times": {"this_property": ["Our DFT code, r²SCAN+U+rVV10 single point with electric field gradients (46 atoms, 81 k-points, spin-polarised): 4.1 min on 16 vCPUs (AMD EPYC).", "Our DFT code, r²SCAN+U+rVV10 single point (46 atoms, 81 k-points, spin-polarised): 7.4 min on 16 vCPUs (AMD EPYC).", "Together these used 3.1 vCPU-hours."]}}